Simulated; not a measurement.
{"formula": "BaCr(AsO4)2", "space_group": "C2/m", "property": "electronic permittivity and Born charges", "method": {"name": "HSE06 perturbation theory, with the ions held, on the structure from r²SCAN+U (U = 1 eV on Cr), in its magnetic order and averaged over that order's domains", "program": "dft", "known_error": "In our tests of HSE06 on 15 magnetic insulators, beside four in which it gave no value or didn't finish, the electronic permittivity was typically 6% from the measured one, and no crystal's mean error was much over 10%, except in two compounds of Eu, whose values were 20 and 51% too high."}, "notes": ["The indices and the reflectance, at normal incidence, hold well below the gap and above the vibrations, and the polarisability is by Clausius and Mossotti's relation. A single permittivity is a mean over directions, and the single index and the reflectance follow from the mean electronic permittivity. The principal indices are listed lowest first, and the birefringence is their spread.", "Tensors have x along a and y in the plane of a and b, and a Born tensor is that of the atom at its site's listed position, with a row for each direction of the field. An element's sites are numbered in the structure's order.", "The structure's stability wasn't tested in HSE06.", "The remaining notes are on the crystal's structure and ground state.", "r²SCAN+U can choose the wrong magnetic order, or give one to a crystal that really has none."], "caution": "Some of these results are doubtful; see the notes after them.", "values": {"electronic_permittivity": 3.72, "refractive_index": 1.93, "principal_refractive_indices": [1.827, 1.91, 2.045], "birefringence": 0.218, "reflectance_below_the_gap": 0.101, "electronic_polarisability_Å3_per_formula_unit": 19.3, "electronic_permittivity_tensor": [[4.17, 0, 0.09], [0, 3.65, 0], [0.09, 0, 3.35]], "born_charges_e": [{"site": "Ba", "mean": 2.8, "tensor": [[2.47, 0, 0.07], [0, 2.43, 0], [-0.49, 0, 3.51]]}, {"site": "Cr", "mean": 5.16, "tensor": [[6.68, 0, -1.55], [0, 5.19, 0], [1.07, 0, 3.6]]}, {"site": "As", "mean": 4.19, "tensor": [[4.56, 0, 1.32], [0, 4.59, 0], [-0.35, 0, 3.43]]}, {"site": "O1", "mean": -2.25, "tensor": [[-4.25, 0, -1.4], [0, -1.19, 0], [-0.94, 0, -1.31]]}, {"site": "O2", "mean": -1.77, "tensor": [[-1.72, 0, 0.09], [0, -1.49, 0], [0.48, 0, -2.08]]}, {"site": "O3", "mean": -2.08, "tensor": [[-1.58, -0.95, 0.36], [-0.81, -2.86, 0.88], [0.26, 0.62, -1.79]]}]}, "structure": {"cell": {"a": 8.072, "b": 5.394, "c": 7.823, "beta": 95.4}, "sites": [["Ba", "2a", 0, 0, 0], ["Cr", "2c", 0, 0, 0.5], ["As", "4i", 0.3756, 0, 0.6987], ["O", "4i", 0.229, 0, 0.5268], ["O", "4i", 0.3147, 0, 0.8955], ["O", "8j", 0.0041, 0.2442, 0.3183]], "relaxed_in": "r²SCAN+U (U = 1 eV on Cr)", "starting_structure": "a calculated one, made by putting other elements into a structure from the Materials Project or the Crystallography Open Database and relaxing it with the learned potential PET-OMat"}, "ground_state": {"method": "r²SCAN+U", "program": "dft", "energy_above_hull_meV_per_atom": 28, "magnetic_order": "antiferromagnetic"}, "notes_on_the_results": {"notes": ["Where the gap without exact exchange is narrow or closed, as it is here, HSE06's electronic permittivity can be far off.", "The remaining notes are on the crystal's structure and ground state.", "In our tests on oxides of tetravalent or pentavalent Cr, so narrow a gap in r²SCAN with a U was typically a quarter of HSE06's. So it may be several times too narrow, though the only one that we could set against measurement was too wide."]}, "run_times": {"this_property": ["HSE06 single point (24 atoms, 36 k-points, spin-polarised): 18 min on 16 vCPUs (AMD EPYC).", "HSE06 DFPT permittivity and Born charges with their ground state (24 atoms, 36 k-points, further k-points of its own for the field's response, spin-polarised): 11 min on 32 vCPUs (AMD EPYC).", "Together these used 10 vCPU-hours."]}}